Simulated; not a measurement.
{"formula": "KTcBr3", "space_group": "C2/m", "property": "relaxed structure and formation energy", "method": {"name": "r²SCAN+rVV10", "program": "dft"}, "notes": ["A learned potential took the relaxation's first steps, and DFT finished it. No distortion of lower symmetry was looked for, except any that an order of spins or orbitals brings, so the crystal may be unstable against one.", "The hull is built from a list of measured and predicted phases of these elements, in the same method. Most of those were relaxed by a learned potential and then loosely by DFT, which in a few left the potential's cell as it was.", "In our tests the cohesive energies of 22 transition metals missed by 0.4 eV per atom on average, and a compound carries its elements' errors in proportion.", "The density takes Tc's mass number as 98.", "A label such as Br1 counts that element's sites, in the structure's order.", "The formation energy is relative to bcc K, hcp Tc and solid Br₂.", "Our list of phases has no other structure of this formula, so none was compared.", "Technetium has no stable isotope, so this crystal is radioactive."], "caution": "Some of these results are doubtful; see the notes after them.", "structure": {"cell": {"a": 16.738, "b": 7.594, "c": 5.087, "beta": 106.3}, "sites": [["K", "4i", 0.1715, 0, 0.1682], ["Tc", "4i", 0.4538, 0, 0.3102], ["Br", "4g", 0, 0.2808, 0], ["Br", "8j", 0.1526, 0.2721, 0.6515]], "relaxed_in": "r²SCAN+rVV10", "before_relaxation": {"source": "a calculated one from the Alexandria database", "space_group": "C2/m", "cell": {"a": 17.2, "b": 7.816, "c": 5.15, "beta": 105.85}, "sites": [["K", "4i", 0.1734, 0, 0.1716], ["Tc", "4i", 0.454, 0, 0.308], ["Br", "4g", 0, 0.2875, 0], ["Br", "8j", 0.1501, 0.2769, 0.6525]]}}, "values": {"formation_energy_eV_per_atom": -1.045, "energy_above_hull_meV_per_atom": 100, "cohesive_energy_eV_per_atom": 3.45, "band_gap_eV": 1.05, "gap_is_direct": false, "least_direct_gap_eV": 1.16, "density_g_per_cm3": 4.03, "volume_Å3_per_atom": 31.03, "magnetic_order": "none", "dimensions_of_bonding": 3, "is_polar": false, "nearest_neighbours_Å": {"Tc–Tc": 2.11, "Tc–Br": 2.53, "K–Br": 3.29}, "neighbours": {"K": "8 Br (4 at 3.29, 2 at 3.31 and 2 at 3.48 Å) [KBr₈ cube]", "Tc": "1 Tc at 2.11 Å and 4 Br (2 at 2.53 and 2 at 2.56 Å) [TcBr₄, all to one side, with angles of 81, 86, 87 and 147°]", "Br1": "2 Tc at 2.56 Å (99° apart) and 2 K at 3.48 Å", "Br2": "1 Tc at 2.53 Å and 3 K (2 at 3.29 and 1 at 3.31 Å)"}, "lowest_mixture_of_other_formulas": [{"formula": "K2TcBr6", "space_group": "P2_1/c", "share_of_atoms": 0.9, "formation_energy_eV_per_atom": -1.272, "structure_is_by_analogy": true}, {"formula": "Tc", "share_of_atoms": 0.1}], "energy_above_that_mixture_meV_per_atom": 100}, "notes_on_the_results": {"notes": ["Through its 4 Br, Tc shares an edge with 1 Tc. That count leaves out K.", "No lower state came from starting with parallel or opposed spins.", "The band gap is indirect, from the zone-boundary point k = (0.5, 0.5, 0) to the zone-boundary point k = (0.5, 0.5, −0.5). The least direct gap lies at the zone-boundary point k = (0.5, 0.5, −0.5). Here k is in the reciprocal axes of the conventional cell.", "At its size, the gap in r²SCAN+rVV10 is typically 20 to 40% too narrow, by our tests, and can be under half the real one."], "on_the_method": {"known_error": "On compounds with a large volume per atom in our tests, it missed measured formation enthalpies by 0.06 eV per atom and volumes by 1.7% on average. Its competing phases and elements may have used any of our builds. Put on one zero, their energies agreed within 0.13 meV per atom in nine of ten, but about one magnetic run in fifty ended in another state."}}, "run_times": {"relaxation_and_ground_state": ["The learned potential PET-MAD, first guess at the structure, which DFT may not use (10 atoms): 12 s on 4 vCPUs (AMD EPYC).", "r²SCAN+rVV10 single point, 3 runs (10 atoms): from 3 s (24 k-points, light settings) to 7 s (30 k-points, spin-polarised) on 4 vCPUs (AMD EPYC), summing to 16 s.", "r²SCAN+rVV10 single point (10 atoms, 135 k-points): 3 s on 16 vCPUs (AMD EPYC).", "r²SCAN+rVV10 relaxation (10 atoms, 60 k-points, 6 steps): 5 s on 16 vCPUs (AMD EPYC).", "r²SCAN+rVV10 single point with band energies, 2 runs (10 atoms, 32 k-points): 9 s (bands at 46 k-points) and 14 s (bands at 80 k-points) on 16 vCPUs (Intel Xeon).", "Together these used 10 vCPU-minutes."]}}